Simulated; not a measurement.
{"formula": "Pd2AgAu9", "space_group": "P4/mmm", "property": "Bader charges", "method": {"name": "r²SCAN, with Bader's analysis of the density", "program": "our DFT code", "known_error": "In our tests on over 100 crystals, our DFT code's and VASP's mean charges of an element differed by 0.01 e in the median, and by about 0.3 e at most, in perchlorates, where our DFT code's match a calculation with all the electrons."}, "notes": ["Sites are numbered by element in the order of the structure's list, and are given only where an element's atoms differ by 0.05 e or more.", "A Bader charge is not an oxidation state: in a salt it's usually smaller, and in an alloy it also counts how the atoms share the space.", "Our own script averages the atoms' charges, and gives any maximum of the density on a bond between two like atoms of a non-metal or metalloid to those atoms.", "Electrons between the atoms, as in an electride, count as an atom's unless the density has a maximum there.", "The values leave out spin–orbit coupling."], "values": {"mean_charges_e": {"Pd": 0.08, "Ag": 0.31, "Au": -0.05}, "charges_of_unlike_sites_e": {"Au1": -0.09, "Au2": -0.03, "Au3": -0.03, "Au4": -0.06}, "mean_basin_volumes_Å3": {"Pd": 15.4, "Ag": 15.1, "Au": 17.6}}, "structure": {"cell": {"a": 4.1, "c": 12.15}, "sites": [["Pd", "2g", 0, 0, 0.335], ["Ag", "1a", 0, 0, 0], ["Au", "1c", 0.5, 0.5, 0], ["Au", "2e", 0, 0.5, 0.5], ["Au", "2h", 0.5, 0.5, 0.3348], ["Au", "4i", 0, 0.5, 0.1697]], "relaxed_in": "r²SCAN", "starting_structure": "a calculated one from the Alexandria database"}, "ground_state": {"method": "r²SCAN", "program": "our DFT code", "energy_above_hull_meV_per_atom": 3, "magnetic_order": "none"}, "run_times": {"this_property": ["Our DFT code, r²SCAN single point with Bader charges (12 atoms, 432 k-points): 35 s on 4 vCPUs (AMD EPYC)."]}}